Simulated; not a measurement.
{"formula": "C6H18SSi2", "space_group": "C2/c", "property": "band gap under pressure", "method": {"name": "r²SCAN+rVV10, from cells of slightly less and more volume with the shape and atoms relaxed, at 0 K", "program": "dft", "known_error": "In our tests of r²SCAN on nine mostly stiff crystals without moments, the gap's dE/d ln V was on average 1.0 eV from the measured one and its dE/dP 7 meV per GPa, though a soft crystal's error per GPa can be many times that."}, "notes": ["Its molecules, chains or layers are only weakly bound to one another, so the modulus, and any slope per GPa, is rough.", "The remaining notes are on the crystal's structure and ground state.", "In a crystal of molecules, the gap in r²SCAN+rVV10 was typically 35 to 45% narrower than by G₀W₀ in our tests."], "values": {"gap_slope_with_pressure_meV_per_GPa": 379, "gap_slope_with_log_volume_eV": -2.58, "least_direct_gap_slope_with_log_volume_eV": -2.58, "hydrostatic_bulk_modulus_GPa": 6.8}, "structure": {"cell": {"a": 17.866, "b": 5.615, "c": 11.355, "beta": 111.07}, "sites": [["Si", "8f", 0.1005, 0.0895, 0.2614], ["C", "8f", 0.0789, 0.273, 0.116], ["C", "8f", 0.132, 0.2823, 0.4049], ["C", "8f", 0.1815, 0.1316, 0.7753], ["H", "8f", 0.0418, 0.4275, 0.1162], ["H", "8f", 0.0485, 0.1715, 0.0299], ["H", "8f", 0.0903, 0.4287, 0.3967], ["H", "8f", 0.1352, 0.339, 0.1105], ["H", "8f", 0.1373, 0.1785, 0.4888], ["H", "8f", 0.1605, 0.2701, 0.7035], ["H", "8f", 0.1909, 0.3597, 0.4189], ["H", "8f", 0.2021, 0.2179, 0.8678], ["H", "8f", 0.2327, 0.042, 0.7635], ["S", "4e", 0, 0.8655, 0.25]], "relaxed_in": "r²SCAN+rVV10", "starting_structure": "a measured one from the Crystallography Open Database"}, "ground_state": {"method": "r²SCAN+rVV10", "program": "dft", "energy_above_hull_meV_per_atom": 22, "band_gap_eV": 5.02, "magnetic_order": "none"}, "notes_on_the_results": {"notes": ["With 2% less and more volume (steps of 0.02 in ln V), and the shape and atoms relaxed, the pressure changes by +0.14 and −0.13 GPa, which is a bulk modulus of 6.8 GPa. Each 1% of volume changes a by −0.05%, b by 0.39% and c by 0.34%, and the angles too.", "The r²SCAN+rVV10 gap changes by +56 meV when squeezed and by −47 meV when stretched, so dE/d ln V is −2.58 eV and dE/dP is 379.1 meV per GPa.", "The gap stays direct, so the least direct gap has nearly the same slope.", "The remaining notes are on the crystal's structure and ground state.", "Its volume ends 6% smaller than in the measured structure from which it began. The calculation leaves out thermal and zero-point expansion."]}, "run_times": {"this_property": ["r²SCAN+rVV10 relaxation in a fixed cell, 9 runs (54 atoms, 100 k-points): from 15 s (3 steps) to 48 s (6 steps) on 16 vCPUs, summing to 4.5 min.", "r²SCAN+rVV10 single point with band energies, 3 runs (54 atoms, 24 k-points, bands at 26 k-points): 6 to 19 s each on 16 vCPUs, summing to 40 s.", "Together these used 83 vCPU-minutes."]}}